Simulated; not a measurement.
{"material": "amorphous SiO₂/largely crystalline HfO₂ with an oxide layer of 75% Ac and 25% Mg", "family": "dipole layers between amorphous silica and largely crystalline hafnia", "design": {"dopant": "Mg", "codopant": "Ac", "share": 75}, "added_cations_1e14_per_cm2": {"Ac": 5.44, "Mg": 1.81}, "method": "Learned potentials made this structure. NEP89 quenched the two films, and PET-MAD relaxed them, and then, with every mass set to 25 u, melted the middle of the stack at 5000 K, held it at 3200 K for 4.5 ps, cooled it to 1400 K in 9 ps and then to 100 K, and relaxed it. r²SCAN at 500 eV (PAW, Γ point, dipole correction) then relaxed it for up to 12 steps, towards 0.12 eV/Å. Atoms tagged 0 stayed where the potentials put them, and those tagged 2 moved as one body. The undoped stacks' and crystalline oxides' values were calculated beforehand in the DFT code, with the same PAW files. A threshold shift is the vacuum step of a blank, which is the same stack with a layer of HfO₂, less this stack's.", "check_against_measurements": "This method missed its check: for six elements, differences between mean shifts were 0.32 V off, where 0.25 was allowed and predicting no change gives 0.44. That supports a large change's direction, and not its size. The other quantities are unchecked. No measured shift was compared for Ac.", "limits": "There is no silicon channel, gate metal or fixed charge, and the layer was put at the interface by hand. The potentials have no explicit long-range electrostatics. PET-MAD's energies favour large dipoles more than r²SCAN's do, so it probably exaggerates differences between layers. The slab's free faces can set its gap. The melt's height is fixed by an assumed volume for each oxide, which the added thickness mostly repeats.", "note": "This is one small glass. Its step scatters from glass to glass by 0.6 to 1.2 V, depending on the layer, so only the mean of many is a prediction. A state's shares are as the DFT code divides it among the atoms, and another division would give other shares.", "zero_of_the_shifts": "The blank only adds HfO₂ to HfO₂, which should shift nothing, yet its vacuum step lies 0.26 ± 0.05 V from that of the stack with no layer, for an unknown cause. So the zero of these shifts is unsure by about that much, and those from the blank were mostly more negative than the measured ones.", "threshold_shift_of_all_cells_V": {"mean": -0.437, "standard_error": 0.076, "cells": 127, "mean_from_the_stack_with_no_layer": -0.168}, "r2SCAN": {"vacuum_step_hafnia_less_silica_eV": -1.075, "slab_gap_eV": 4.342, "highest_filled_state_shares": {"O": 0.94, "Si": 0.02, "Hf": 0.01, "Ac": 0.03, "Mg": 0.0}, "lowest_empty_state_shares": {"O": 0.39, "Si": 0.0, "Hf": 0.6, "Ac": 0.01, "Mg": 0.0}, "threshold_shift_V": 0.048, "largest_force_left_eV_per_angstrom": 0.14, "dopants": {"Ac": {"effective_coordination_number": 5.71, "oxygen_bond_angstrom": 2.536, "share_of_its_oxygens_on_Si": 0.1, "share_of_its_oxygens_on_Hf": 0.93}, "Mg": {"effective_coordination_number": 4.19, "oxygen_bond_angstrom": 2.009, "share_of_its_oxygens_on_Si": 0.43, "share_of_its_oxygens_on_Hf": 0.71}}, "Si_O_Si_bridges": 43, "oxygens_on_one_Si": 10, "O_O_bonds": 0}, "structure_from_the_learned_potentials": {"cell_angstrom": [10.5, 10.5, 30.0], "elements": "O Si O Si O O O O O O Si O Si O O O O Si O Si O O O Si O O Si O O O O Si Si Si O O Si O Si O O O O O O O Si Si Si O Si O Si Si O Si O O O O Si O Si Si O O O O O O Si O O Hf O O O O O O O Hf O O Hf O O Hf Hf Hf Hf O O O O O Hf O O O O O Hf O Hf Hf Hf O Hf O Hf Hf O O O Hf O Hf Hf O O O O Hf O O O O O O Hf O O Hf O O Hf O O Hf Hf O O O O Ac O Ac Ac Mg O O O Mg Ac O Ac Ac O O O O O", "tags": "1000110001011011010110111001100111110001110011100010011110000100000001001121121222111222111222112121122121211221121121122122122221122211211222111111111111111111111", "positions_angstrom": [[1.13, 3.43, 10.427], [8.499, 0.38, 6.7], [6.005, 5.307, 8.292], [9.253, 5.872, 7.235], [3.939, 3.806, 12.382], [6.895, 3.493, 10.208], [2.183, 1.842, 8.481], [8.112, 10.235, 8.143], [0.698, 2.908, 6.56], [6.881, 8.763, 9.448], [9.8, 2.844, 7.407], [9.496, 8.644, 10.364], [0.98, 2.026, 9.59], [5.594, 0.103, 7.673], [2.327, 5.598, 11.12], [6.378, 2.034, 12.353], [1.512, 9.627, 8.149], [8.262, 7.854, 9.612], [10.091, 1.973, 8.744], [10.051, 1.154, 11.89], [4.366, 4.299, 9.943], [7.318, 10.379, 5.688], [6.584, 0.897, 10.069], [3.866, 4.978, 11.297], [5.33, 2.97, 14.505], [7.854, 5.862, 6.402], [1.434, 7.113, 6.386], [0.226, 2.001, 13.071], [2.894, 8.3, 10.09], [1.994, 0.681, 6.12], [9.397, 4.352, 7.773], [6.404, 1.845, 13.964], [1.27, 2.051, 14.322], [0.96, 4.678, 11.44], [7.743, 6.792, 10.814], [9.392, 7.536, 12.72], [5.011, 2.874, 6.485], [5.503, 6.865, 6.185], [4.252, 7.87, 6.192], [7.877, 5.537, 12.981], [0.846, 3.229, 15.339], [0.708, 0.918, 10.753], [9.069, 6.907, 8.498], [4.816, 9.271, 5.477], [8.783, 1.953, 11.273], [1.13, 8.743, 12.179], [7.199, 2.09, 10.988], [2.5, 8.381, 8.541], [2.096, 2.129, 6.876], [8.59, 2.023, 6.677], [10.062, 8.799, 11.891], [5.71, 4.23, 5.904], [5.738, 3.947, 9.168], [8.851, 6.194, 11.903], [1.042, 4.514, 13.02], [3.878, 3.337, 13.915], [10.059, 5.457, 11.125], [1.685, 7.072, 8.005], [0.053, 6.23, 6.267], [9.991, 10.393, 6.394], [1.025, 9.971, 6.619], [4.599, 6.318, 11.839], [6.66, 10.376, 8.855], [6.28, 5.552, 6.691], [3.852, 8.416, 7.659], [5.303, 1.534, 5.603], [3.381, 3.003, 6.451], [5.571, 2.79, 8.029], [1.128, 8.597, 5.791], [2.855, 2.079, 13.937], [5.718, 0.02, 6.05], [2.946, 6.941, 5.7], [8.078, 0.161, 20.764], [1.23, 9.593, 18.875], [6.394, 9.203, 22.704], [10.111, 0.327, 18.461], [9.001, 3.129, 17.71], [6.392, 3.956, 22.705], [4.351, 4.362, 18.002], [8.145, 3.63, 24.516], [8.144, 8.881, 24.517], [4.642, 5.07, 22.998], [2.832, 8.122, 18.996], [1.618, 2.794, 19.889], [1.411, 5.273, 14.868], [9.893, 9.204, 22.7], [1.15, 1.188, 24.463], [8.142, 10.319, 22.99], [5.58, 3.854, 19.452], [2.817, 1.377, 20.386], [6.234, 9.302, 15.317], [9.896, 1.229, 22.509], [4.644, 1.188, 24.463], [2.89, 3.957, 22.706], [4.599, 2.372, 20.314], [8.212, 7.739, 20.514], [4.644, 10.318, 22.991], [4.566, 10.28, 20.749], [1.141, 3.628, 24.523], [6.548, 7.542, 14.406], [5.741, 7.845, 19.212], [6.393, 6.48, 22.514], [2.892, 7.734, 24.095], [8.211, 5.181, 20.868], [2.892, 2.481, 24.09], [8.386, 4.987, 17.523], [9.893, 2.483, 24.091], [0.964, 5.381, 20.929], [2.866, 7.736, 12.009], [1.139, 8.881, 24.517], [1.143, 5.068, 22.998], [9.812, 6.419, 20.442], [0.065, 7.943, 19.239], [2.896, 1.234, 22.503], [1.931, 6.007, 16.847], [0.163, 7.022, 17.204], [4.639, 3.628, 24.519], [6.622, 6.587, 20.459], [4.46, 9.322, 18.762], [9.896, 3.953, 22.704], [8.136, 1.191, 24.461], [8.608, 7.143, 17.211], [1.149, 6.44, 24.467], [1.142, 10.32, 22.99], [2.162, 6.973, 14.014], [2.898, 6.484, 22.511], [2.892, 9.208, 22.708], [9.893, 6.48, 22.514], [8.145, 6.44, 24.469], [7.842, 9.863, 16.205], [6.289, 0.976, 20.393], [6.391, 1.23, 22.505], [4.644, 8.877, 24.517], [6.394, 7.732, 24.095], [7.223, 5.093, 15.927], [6.117, 0.066, 18.601], [9.893, 7.736, 24.093], [4.902, 5.26, 20.713], [6.814, 5.382, 18.7], [6.391, 2.482, 24.088], [8.145, 5.07, 22.996], [4.643, 6.437, 24.473], [9.527, 10.226, 12.47], [1.278, 10.488, 20.741], [1.041, 0.629, 15.067], [2.519, 9.234, 14.977], [2.917, 0.278, 18.589], [9.386, 1.382, 16.145], [5.032, 5.784, 16.228], [8.242, 6.36, 14.782], [0.922, 8.845, 16.886], [7.828, 2.033, 14.603], [10.152, 5.489, 18.587], [6.327, 6.816, 12.525], [9.742, 2.224, 20.083], [3.936, 8.856, 13.129], [2.613, 5.62, 19.364], [8.176, 9.202, 18.594], [5.739, 0.394, 14.316], [4.729, 8.84, 16.594], [10.091, 5.97, 15.499], [3.423, 4.56, 14.869], [7.16, 2.64, 19.701]]}, "structure_after_r2SCAN": {"cell_angstrom": [10.5, 10.5, 30.0], "elements": "O Si O Si O O O O O O Si O Si O O O O Si O Si O O O Si O O Si O O O O Si Si Si O O Si O Si O O O O O O O Si Si Si O Si O Si Si O Si O O O O Si O Si Si O O O O O O Si O O Hf O O O O O O O Hf O O Hf O O Hf Hf Hf Hf O O O O O Hf O O O O O Hf O Hf Hf Hf O Hf O Hf Hf O O O Hf O Hf Hf O O O O Hf O O O O O O Hf O O Hf O O Hf O O Hf Hf O O O O Ac O Ac Ac Mg O O O Mg Ac O Ac Ac O O O O O", "tags": "1000110001011011010110111001100111110001110011100010011110000100000001001121121222111222111222112121122121211221121121122122122221122211211222111111111111111111111", "positions_angstrom": [[1.116, 3.475, 10.27], [8.499, 0.38, 6.7], [6.005, 5.307, 8.292], [9.253, 5.872, 7.235], [3.771, 3.696, 12.309], [6.915, 3.52, 10.176], [2.183, 1.842, 8.481], [8.112, 10.235, 8.143], [0.698, 2.908, 6.56], [6.867, 8.767, 9.43], [9.8, 2.844, 7.407], [9.506, 8.631, 10.291], [0.974, 2.017, 9.587], [5.594, 0.103, 7.673], [2.247, 5.573, 11.077], [6.278, 2.109, 12.279], [1.512, 9.627, 8.149], [8.244, 7.847, 9.601], [10.091, 1.973, 8.744], [9.968, 1.127, 11.899], [4.341, 4.258, 9.908], [7.318, 10.379, 5.688], [6.581, 0.911, 10.045], [3.759, 4.893, 11.256], [5.072, 2.734, 14.44], [7.854, 5.862, 6.402], [1.434, 7.113, 6.386], [-0.008, 1.829, 13.22], [2.871, 8.277, 10.095], [1.994, 0.681, 6.12], [9.397, 4.352, 7.773], [6.196, 1.692, 13.853], [1.088, 1.898, 14.421], [0.874, 4.654, 11.333], [7.71, 6.79, 10.783], [9.39, 7.516, 12.636], [5.011, 2.874, 6.485], [5.503, 6.865, 6.185], [4.252, 7.87, 6.192], [7.857, 5.444, 12.888], [0.702, 3.146, 15.351], [0.689, 0.979, 10.805], [9.069, 6.907, 8.498], [4.816, 9.271, 5.477], [8.745, 1.965, 11.254], [1.114, 8.777, 12.171], [7.167, 2.113, 10.974], [2.5, 8.381, 8.541], [2.096, 2.129, 6.876], [8.59, 2.023, 6.677], [10.052, 8.773, 11.823], [5.71, 4.23, 5.904], [5.738, 3.947, 9.168], [8.828, 6.179, 11.868], [0.864, 4.274, 12.861], [3.66, 3.195, 13.845], [10.011, 5.479, 11.018], [1.685, 7.072, 8.005], [0.053, 6.23, 6.267], [9.991, 10.393, 6.394], [1.025, 9.971, 6.619], [4.512, 6.228, 11.772], [6.66, 10.376, 8.855], [6.28, 5.552, 6.691], [3.852, 8.416, 7.659], [5.303, 1.534, 5.603], [3.381, 3.003, 6.451], [5.571, 2.79, 8.029], [1.128, 8.597, 5.791], [2.61, 1.967, 13.869], [5.718, 0.02, 6.05], [2.946, 6.941, 5.7], [7.405, -0.407, 20.584], [0.571, 9.064, 18.739], [5.716, 8.641, 22.49], [9.436, -0.2, 18.332], [8.507, 2.525, 17.53], [5.713, 3.394, 22.491], [3.798, 3.781, 17.746], [7.466, 3.068, 24.302], [7.465, 8.32, 24.302], [3.963, 4.509, 22.784], [2.13, 7.632, 18.76], [1.067, 2.279, 19.591], [1.148, 5.073, 14.694], [9.214, 8.642, 22.486], [0.472, 0.626, 24.249], [7.464, 9.757, 22.776], [4.958, 3.276, 19.215], [2.2, 0.825, 20.164], [5.566, 8.983, 14.924], [9.217, 0.668, 22.295], [3.966, 0.626, 24.249], [2.212, 3.396, 22.492], [3.97, 1.812, 20.118], [7.508, 7.165, 20.259], [3.966, 9.756, 22.777], [3.896, 9.71, 20.555], [0.462, 3.066, 24.309], [6.215, 7.181, 14.318], [5.045, 7.187, 18.856], [5.715, 5.919, 22.3], [2.214, 7.172, 23.881], [7.556, 4.627, 20.64], [2.214, 1.919, 23.876], [7.86, 4.356, 17.378], [9.215, 1.922, 23.877], [0.254, 4.784, 20.734], [2.819, 7.647, 12.042], [0.46, 8.319, 24.303], [0.464, 4.507, 22.784], [9.16, 5.894, 20.235], [-0.612, 7.444, 19.081], [2.217, 0.672, 22.289], [1.474, 5.755, 16.67], [-0.385, 6.585, 17.003], [3.96, 3.066, 24.305], [5.936, 6.014, 20.214], [3.793, 8.761, 18.556], [9.218, 3.391, 22.49], [7.457, 0.629, 24.246], [8.068, 6.554, 16.946], [0.471, 5.879, 24.253], [0.463, 9.758, 22.776], [1.927, 6.743, 13.736], [2.219, 5.922, 22.297], [2.213, 8.647, 22.494], [9.214, 5.918, 22.299], [7.466, 5.878, 24.255], [7.171, 9.416, 15.969], [5.641, 0.417, 20.182], [5.713, 0.669, 22.29], [3.966, 8.316, 24.302], [5.715, 7.17, 23.881], [6.837, 4.603, 15.746], [5.449, -0.505, 18.434], [9.215, 7.174, 23.878], [4.26, 4.656, 20.491], [6.219, 4.797, 18.46], [5.712, 1.921, 23.874], [7.466, 4.508, 22.782], [3.965, 5.876, 24.259], [9.42, 10.167, 12.368], [0.608, 10.006, 20.566], [0.895, 0.488, 15.188], [1.968, 8.841, 15.047], [2.267, -0.253, 18.395], [8.987, 0.727, 15.958], [4.728, 5.567, 16.311], [7.857, 6.04, 14.817], [0.157, 8.49, 16.709], [7.596, 1.861, 14.55], [9.635, 4.977, 18.346], [6.258, 6.558, 12.447], [9.093, 1.659, 19.903], [3.856, 8.62, 13.377], [1.82, 4.692, 19.003], [7.513, 8.662, 18.317], [5.585, 0.202, 13.968], [4.144, 8.472, 16.375], [9.826, 5.872, 15.129], [3.2, 4.448, 14.757], [6.537, 2.055, 19.468]]}, "run_times": ["melt and quench of 2 cells with the learned potential PET-MAD, 64 runs (163 atoms): 2,132 to 4,833 s each on 4 vCPUs (AMD EPYC, Intel Xeon).", "r²SCAN relaxation, 127 runs (163 atoms): 269 to 2,180 s each on 16 vCPUs (AMD EPYC, Intel Xeon).", "HSE06 single point, 4 runs (163 atoms): 701 to 1,604 s each on 16 vCPUs (AMD EPYC, Intel Xeon)."]}